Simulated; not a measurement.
{"formula": "Mg3VN3", "space_group": "Cmcm", "property": "relaxed structure and formation energy", "method": {"name": "r²SCAN", "program": "dft", "known_error": "On compounds other than oxides and halides in our tests, it missed measured formation enthalpies by 0.06 eV per atom and volumes by 1.6% on average. Its competing phases and elements may have used any of our builds. Put on one zero, their energies agreed within 0.13 meV per atom in nine of ten, but about one magnetic run in fifty ended in another state."}, "notes": ["A learned potential took the relaxation's first steps, and DFT finished it. No distortion of lower symmetry was looked for, except any that an order of spins or orbitals brings, so the crystal may be unstable against one.", "The hull is built from a list of measured and predicted phases of these elements, in the same method. Most of those were relaxed by a learned potential and then loosely by DFT, which in a few left the potential's cell as it was.", "In our tests the cohesive energies of 22 transition metals missed by 0.4 eV per atom on average, and a compound carries its elements' errors in proportion.", "A label such as Mg1 counts that element's sites, in the structure's order.", "The formation energy is relative to hcp Mg, bcc V and N₂ molecules.", "Our list of phases has no other structure of this formula, so none was compared."], "values": {"formation_energy_eV_per_atom": -1.003, "energy_above_hull_meV_per_atom": 43, "cohesive_energy_eV_per_atom": 4.46, "band_gap_eV": 0.76, "gap_is_direct": true, "least_direct_gap_eV": 0.76, "density_g_per_cm3": 3.31, "volume_Å3_per_atom": 11.89, "magnetic_order": "none", "dimensions_of_bonding": 3, "is_polar": false, "nearest_neighbours_Å": {"V–N": 1.78, "Mg–N": 2.16}, "neighbours": {"Mg1": "5 N (1 at 2.19, 2 at 2.21 and 2 at 2.27 Å) [MgN₅ square pyramid]", "Mg2": "5 N (4 at 2.16 to 2.21 and 1 at 2.75 Å)", "V": "3 N (2 at 1.78 and 1 at 1.81 Å) [VN₃ trigonal plane]", "N1": "1 V at 1.81 Å and 5 Mg (2 at 2.17, 1 at 2.19 and 2 at 2.21 Å)", "N2": "1 V at 1.78 Å and 5 Mg (4 at 2.16 to 2.27 and 1 at 2.75 Å)"}, "shortest_distances_of_other_pairs_Å": {"Mg–V": 2.89, "Mg–Mg": 3.0}, "lowest_mixture_of_other_formulas": [{"formula": "Mg3N2", "space_group": "Ia-3", "share_of_atoms": 0.714, "formation_energy_eV_per_atom": -0.922, "structure_is_from": "the Materials Project"}, {"formula": "VN", "space_group": "P-6m2", "share_of_atoms": 0.286, "formation_energy_eV_per_atom": -1.355, "structure_is_from": "the Materials Project"}], "energy_above_that_mixture_meV_per_atom": 43}, "structure": {"cell": {"a": 7.757, "b": 9.707, "c": 4.42}, "sites": [["Mg", "4c", 0, 0.1061, 0.25], ["Mg", "8g", 0.221, 0.3917, 0.25], ["V", "4c", 0, 0.6941, 0.25], ["N", "4c", 0, 0.8801, 0.25], ["N", "8g", 0.2072, 0.6144, 0.25]], "relaxed_in": "r²SCAN", "before_relaxation": {"source": "a guess, made by putting other elements into another crystal's structure, and relaxing or resizing it with learned potentials", "space_group": "Cmcm", "cell": {"a": 7.861, "b": 9.614, "c": 4.458}, "sites": [["Mg", "4c", 0, 0.1062, 0.25], ["Mg", "8g", 0.2231, 0.3901, 0.25], ["V", "4c", 0, 0.6926, 0.25], ["N", "4c", 0, 0.8806, 0.25], ["N", "8g", 0.2092, 0.6161, 0.25]]}}, "notes_on_the_results": {"notes": ["Through its 5 N, Mg1 shares edges with 8 Mg, and corners with 4 Mg (Mg–N–Mg 80 to 173°) and 5 V. Through its 5 N, Mg2 shares edges with 7 Mg and 1 V, and corners with 6 Mg (Mg–N–Mg 80 to 174°) and 3 V. Through its 3 N, V shares edges with 2 Mg, and corners with 11 Mg.", "The relaxed crystal is itself among the listed phases, one built by analogy with a form of Ca₃VN₃.", "No lower state came from starting with parallel spins.", "The band gap is direct, at the zone-boundary point k = (0, 0, 0.5). The valence bands are as high at a point near k = (0.23, 0, 0.5), to within 0.01 eV. Here k is in the reciprocal axes of the conventional cell.", "At its size, the gap in r²SCAN is typically 20 to 40% too narrow, by our tests, and can be under half the real one."]}, "run_times": {"relaxation_and_ground_state": ["The learned potential PET-OMat, first guess at the structure, which DFT may not use (14 atoms): 11 s on 4 vCPUs (AMD EPYC).", "r²SCAN single point, 5 runs (14 atoms): from 6 s (80 k-points, light settings) to 15 s (256 k-points) on 4 vCPUs (AMD EPYC), summing to 56 s.", "r²SCAN relaxation (14 atoms, 120 k-points, 7 steps): 7 s on 16 vCPUs (AMD EPYC).", "r²SCAN single point with band energies (14 atoms, 128 k-points, bands at 152 k-points): 9 s on 16 vCPUs (AMD EPYC).", "r²SCAN single point with band energies (14 atoms, 128 k-points, bands at 21 k-points): 10 s on 4 vCPUs (AMD EPYC).", "Together these used 9.4 vCPU-minutes."]}}